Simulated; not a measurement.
{"formula": "YScP", "space_group": "I4/mmm", "property": "Bader charges", "method": {"name": "r²SCAN, with Bader's analysis of the density", "program": "our DFT code", "known_error": "In our tests on over 100 crystals, our DFT code's and VASP's mean charges of an element differed by 0.01 e in the median, and by about 0.3 e at most, in perchlorates, where our DFT code's match a calculation with all the electrons."}, "notes": ["A Bader charge is not an oxidation state: in a salt it's usually smaller, and in an alloy it also counts how the atoms share the space.", "Our own script averages the atoms' charges, and gives any maximum of the density on a bond between two like atoms of a non-metal or metalloid to those atoms.", "Electrons between the atoms, as in an electride, count as an atom's unless the density has a maximum there.", "The remaining notes are on the crystal's structure and ground state.", "r²SCAN can give a metal moments that are too large, or that the real one lacks, and can choose the wrong order."], "caution": "Some of these results are doubtful; see the notes after them.", "values": {"mean_charges_e": {"Y": 1.46, "Sc": null, "P": -2.27}, "mean_basin_volumes_Å3": {"Y": 17.7, "Sc": 13.8, "P": 30.2}, "electrons_outside_the_atoms_per_formula_unit": null}, "structure": {"cell": {"a": 4.052, "c": 15.362}, "sites": [["Y", "4e", 0, 0, 0.1789], ["Sc", "4c", 0, 0.5, 0], ["P", "4e", 0, 0, 0.3725]], "relaxed_in": "r²SCAN", "starting_structure": "a calculated one from the Alexandria database"}, "ground_state": {"method": "r²SCAN", "program": "our DFT code", "energy_above_hull_meV_per_atom": 59, "magnetic_order": "ferromagnetic"}, "notes_on_the_results": {"notes": ["The density has maxima away from the nuclei, whose 0.19 electrons per formula unit belong to no atom.", "Some are so faint that a small change of the density could remove them. Sc has +1.00 e with them and about +0.82 without, so its charge is not settled.", "The basins leave out 2% of the cell, where the density is under 0.001 electrons per bohr³ or belongs to no atom."]}, "run_times": {"this_property": ["Our DFT code, r²SCAN single point with Bader charges (6 atoms, 784 k-points, spin-polarised): 5.2 min on 4 vCPUs (AMD EPYC)."]}}